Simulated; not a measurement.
{"material": "amorphous SiO₂/largely crystalline HfO₂ with an oxide layer of 75% Ta and 25% Mg", "family": "dipole layers between amorphous silica and largely crystalline hafnia", "design": {"dopant": "Mg", "codopant": "Ta", "share": 75}, "added_cations_1e14_per_cm2": {"Mg": 1.81, "Ta": 5.44}, "method": "Learned potentials made this structure. NEP89 quenched the two films, and PET-MAD relaxed them, and then, with every mass set to 25 u, melted the middle of the stack at 5000 K, held it at 3200 K for 4.5 ps, cooled it to 1400 K in 9 ps and then to 100 K, and relaxed it. r²SCAN at 500 eV (PAW, Γ point, dipole correction) then relaxed it for up to 12 steps, towards 0.12 eV/Å. Atoms tagged 0 stayed where the potentials put them, and those tagged 2 moved as one body. The undoped stacks' and crystalline oxides' values were calculated beforehand in the DFT code, with the same PAW files. A threshold shift is the vacuum step of a blank, which is the same stack with a layer of HfO₂, less this stack's.", "check_against_measurements": "This method missed its check: for six elements, differences between mean shifts were 0.32 V off, where 0.25 was allowed and predicting no change gives 0.44. That supports a large change's direction, and not its size. The other quantities are unchecked.", "limits": "There is no silicon channel, gate metal or fixed charge, and the layer was put at the interface by hand. The potentials have no explicit long-range electrostatics. PET-MAD's energies favour large dipoles more than r²SCAN's do, so it probably exaggerates differences between layers. The slab's free faces can set its gap. The melt's height is fixed by an assumed volume for each oxide, which the added thickness mostly repeats.", "note": "This is one small glass. Its step scatters from glass to glass by 0.6 to 1.2 V, depending on the layer, so only the mean of many is a prediction. A state's shares are as the DFT code divides it among the atoms, and another division would give other shares.", "zero_of_the_shifts": "The blank only adds HfO₂ to HfO₂, which should shift nothing, yet its vacuum step lies 0.26 ± 0.05 V from that of the stack with no layer, for an unknown cause. So the zero of these shifts is unsure by about that much, and those from the blank were mostly more negative than the measured ones. This layer's mean shift is negative from the blank and positive from the stack with no layer, so the calculation doesn't show which way it moves a threshold.", "threshold_shift_of_all_cells_V": {"mean": -0.148, "standard_error": 0.067, "cells": 127, "mean_from_the_stack_with_no_layer": 0.116}, "r2SCAN": {"vacuum_step_hafnia_less_silica_eV": -1.916, "slab_gap_eV": 2.226, "highest_filled_state_shares": {"Si": 0.04, "O": 0.96, "Hf": 0.0, "Ta": 0.0, "Mg": 0.0}, "lowest_empty_state_shares": {"Si": 0.01, "O": 0.36, "Hf": 0.06, "Ta": 0.56, "Mg": 0.01}, "threshold_shift_V": 1.064, "largest_force_left_eV_per_angstrom": 0.104, "dopants": {"Mg": {"effective_coordination_number": 3.87, "oxygen_bond_angstrom": 2.013, "share_of_its_oxygens_on_Si": 0.43, "share_of_its_oxygens_on_Hf": 0.43}, "Ta": {"effective_coordination_number": 5.06, "oxygen_bond_angstrom": 1.934, "share_of_its_oxygens_on_Si": 0.43, "share_of_its_oxygens_on_Hf": 0.5}}, "Si_O_Si_bridges": 38, "oxygens_on_one_Si": 19, "O_O_bonds": 0}, "structure_from_the_learned_potentials": {"cell_angstrom": [10.5, 10.5, 29.0], "elements": "Si O Si O O O O O O Si O O O O Si Si O Si O Si O O O O Si O Si Si O O Si O O Si Si Si O O O Si O Si O O O Si Si Si Si O O O O O O O O O O O Si Si O O Si O O Si O O O O O O O Hf Hf O O Hf O O O Hf O O Hf O Hf O O Hf O Hf O O Hf Hf O O Hf O O Hf O O O O Hf Hf Hf O O O O O Hf O Hf O O O O O O O O Hf Hf O O O Hf Hf Hf O O O O O O Hf Hf O Ta O O Mg O O Mg O O O O O Ta Ta O O O O O O O O Ta Ta Ta", "tags": "0001010000110101000111100111100111110110010100100001100100011101111000111121211111212121212121111122121121212222111221222221121112212212122212221111111111111111111111111", "positions_angstrom": [[9.522, 5.212, 6.323], [1.116, 10.161, 7.533], [8.882, 2.516, 6.316], [0.225, 9.841, 12.586], [2.77, 6.05, 5.49], [9.785, 5.052, 13.553], [8.828, 3.955, 5.539], [6.67, 3.954, 8.889], [2.35, 8.626, 5.608], [1.227, 9.735, 5.944], [4.493, 5.914, 17.383], [5.614, 9.336, 14.648], [7.623, 1.512, 6.049], [4.395, 8.33, 9.938], [9.323, 7.994, 6.263], [3.479, 4.385, 9.045], [2.025, 3.406, 5.228], [4.542, 7.228, 8.774], [2.175, 1.933, 7.279], [2.271, 2.444, 10.755], [6.516, 2.258, 10.828], [0.182, 1.341, 9.062], [8.967, 1.028, 11.713], [5.944, 7.46, 7.955], [6.15, 8.318, 6.575], [3.186, 2.093, 12.011], [0.332, 6.297, 13.685], [9.407, 8.213, 9.249], [2.541, 1.135, 9.763], [8.635, 5.38, 7.69], [1.447, 2.0, 5.821], [4.536, 10.216, 11.75], [7.75, 3.293, 13.161], [5.512, 7.06, 16.799], [8.351, 4.559, 14.105], [9.336, 0.066, 13.024], [1.71, 0.561, 5.101], [4.387, 3.1, 9.422], [8.059, 9.611, 16.516], [3.375, 7.465, 6.059], [9.518, 6.581, 5.48], [4.146, 0.979, 12.682], [7.717, 8.217, 6.155], [4.256, 5.756, 9.424], [3.365, 7.484, 7.684], [2.111, 4.739, 6.204], [0.76, 8.584, 11.677], [8.258, 4.146, 8.666], [6.875, 0.624, 7.215], [3.033, 4.495, 7.5], [9.944, 7.774, 7.769], [5.389, 2.017, 13.134], [8.371, 4.084, 15.643], [5.924, 9.937, 6.667], [8.842, 2.826, 7.914], [10.471, 7.308, 14.927], [4.935, 7.755, 5.604], [0.576, 4.932, 6.703], [10.242, 9.147, 5.574], [0.189, 8.744, 10.136], [6.406, 3.061, 12.265], [5.906, 2.623, 9.345], [5.98, 1.523, 8.207], [8.21, 7.607, 9.97], [4.008, 8.691, 11.451], [8.995, 3.879, 10.116], [9.203, 0.813, 14.466], [1.67, 0.915, 8.431], [10.326, 1.927, 5.944], [8.086, 10.448, 8.06], [2.255, 3.92, 10.041], [0.278, 7.189, 12.308], [2.176, 7.156, 18.142], [2.84, 7.706, 15.283], [1.394, 4.697, 23.895], [1.522, 10.326, 18.607], [8.399, 6.142, 22.365], [5.459, 2.164, 17.852], [3.478, 9.507, 19.142], [10.228, 7.756, 19.715], [4.23, 3.723, 15.969], [10.357, 0.998, 18.338], [6.642, 2.306, 21.889], [10.048, 2.462, 19.738], [1.387, 2.254, 23.832], [2.934, 1.414, 18.402], [3.143, 3.549, 23.471], [1.342, 6.297, 20.253], [6.644, 3.556, 23.475], [2.914, 3.996, 18.325], [4.897, 9.948, 23.891], [1.242, 5.153, 18.438], [10.141, 7.549, 21.874], [3.04, 7.716, 19.821], [8.374, 1.117, 20.243], [4.323, 0.47, 16.435], [8.589, 10.354, 18.363], [4.855, 0.191, 18.369], [6.647, 10.276, 22.078], [8.4, 9.954, 23.889], [6.751, 2.485, 19.609], [3.147, 5.02, 22.079], [1.292, 8.952, 20.121], [6.782, 7.828, 19.706], [10.143, 10.275, 22.068], [7.925, 1.741, 17.923], [3.142, 2.299, 21.884], [10.424, 8.995, 17.944], [4.897, 0.891, 22.369], [10.147, 8.803, 23.457], [1.395, 0.888, 22.357], [10.136, 2.303, 21.878], [6.524, 9.681, 18.857], [5.919, 4.582, 11.936], [8.603, 8.905, 19.862], [8.395, 2.261, 23.841], [4.897, 6.139, 22.368], [8.096, 9.512, 13.224], [3.148, 8.802, 23.462], [6.657, 7.554, 21.883], [3.15, 7.548, 21.879], [3.149, 10.272, 22.071], [4.891, 4.7, 23.899], [4.993, 1.131, 20.212], [6.868, 6.976, 17.753], [1.396, 7.506, 23.827], [4.731, 3.586, 19.841], [1.018, 7.737, 16.544], [8.461, 5.112, 18.432], [8.406, 7.51, 23.84], [6.646, 5.027, 22.086], [10.065, 6.473, 18.08], [8.395, 0.895, 22.363], [1.396, 6.134, 22.361], [3.179, 5.625, 15.269], [4.89, 2.257, 23.845], [8.381, 3.717, 19.967], [4.902, 7.507, 23.838], [8.396, 4.704, 23.896], [10.146, 5.021, 22.075], [4.942, 6.994, 20.091], [6.652, 8.804, 23.467], [10.142, 3.55, 23.467], [1.398, 9.948, 23.882], [3.773, 9.449, 15.47], [4.202, 4.952, 13.655], [8.316, 6.379, 20.065], [8.403, 2.195, 15.985], [4.801, 7.584, 12.389], [3.517, 0.358, 14.045], [4.946, 1.999, 15.352], [2.395, 8.658, 11.667], [1.797, 5.662, 13.848], [5.342, 6.622, 15.21], [7.353, 5.824, 13.82], [1.316, 3.613, 20.047], [5.576, 6.032, 13.198], [2.962, 2.612, 19.858], [6.632, 4.334, 18.261], [10.105, 3.916, 18.188], [2.079, 9.621, 16.63], [0.731, 2.454, 11.36], [1.555, 5.514, 16.468], [6.771, 1.325, 15.281], [4.838, 8.535, 16.973], [1.449, 1.162, 20.306], [9.697, 2.122, 10.394], [7.316, 10.102, 14.893], [4.781, 4.0, 17.788]]}, "structure_after_r2SCAN": {"cell_angstrom": [10.5, 10.5, 29.0], "elements": "Si O Si O O O O O O Si O O O O Si Si O Si O Si O O O O Si O Si Si O O Si O O Si Si Si O O O Si O Si O O O Si Si Si Si O O O O O O O O O O O Si Si O O Si O O Si O O O O O O O Hf Hf O O Hf O O O Hf O O Hf O Hf O O Hf O Hf O O Hf Hf O O Hf O O Hf O O O O Hf Hf Hf O O O O O Hf O Hf O O O O O O O O Hf Hf O O O Hf Hf Hf O O O O O O Hf Hf O Ta O O Mg O O Mg O O O O O Ta Ta O O O O O O O O Ta Ta Ta", "tags": "0001010000110101000111100111100111110110010100100001100100011101111000111121211111212121212121111122121121212222111221222221121112212212122212221111111111111111111111111", "positions_angstrom": [[9.522, 5.212, 6.323], [1.116, 10.161, 7.533], [8.882, 2.516, 6.316], [0.116, 9.773, 12.593], [2.77, 6.05, 5.49], [9.635, 5.006, 13.376], [8.828, 3.955, 5.539], [6.67, 3.954, 8.889], [2.35, 8.626, 5.608], [1.227, 9.735, 5.944], [4.306, 5.872, 17.132], [5.417, 9.33, 14.46], [7.623, 1.512, 6.049], [4.35, 8.394, 9.858], [9.323, 7.994, 6.263], [3.452, 4.397, 9.052], [2.025, 3.406, 5.228], [4.542, 7.228, 8.774], [2.175, 1.933, 7.279], [2.109, 2.482, 10.736], [6.503, 2.23, 10.789], [0.164, 1.345, 8.962], [8.878, 0.926, 11.572], [5.944, 7.46, 7.955], [6.15, 8.318, 6.575], [2.988, 2.159, 12.023], [0.191, 6.246, 13.435], [9.285, 8.387, 9.158], [2.485, 1.163, 9.784], [8.635, 5.38, 7.69], [1.447, 2.0, 5.821], [4.398, 10.281, 11.632], [7.593, 3.27, 13.18], [5.333, 7.02, 16.572], [8.209, 4.602, 14.008], [9.2, 0.007, 12.912], [1.71, 0.561, 5.101], [4.364, 3.113, 9.408], [7.832, 9.538, 16.332], [3.375, 7.465, 6.059], [9.518, 6.581, 5.48], [3.979, 1.016, 12.579], [7.717, 8.217, 6.155], [4.232, 5.77, 9.444], [3.365, 7.484, 7.684], [2.111, 4.739, 6.204], [0.647, 8.61, 11.563], [8.258, 4.146, 8.666], [6.875, 0.624, 7.215], [3.033, 4.495, 7.5], [9.944, 7.774, 7.769], [5.239, 2.029, 13.016], [8.226, 4.175, 15.577], [5.924, 9.937, 6.667], [8.842, 2.826, 7.914], [10.328, 7.255, 14.674], [4.935, 7.755, 5.604], [0.576, 4.932, 6.703], [10.242, 9.147, 5.574], [0.062, 8.922, 10.063], [6.303, 3.056, 12.201], [5.879, 2.636, 9.324], [5.98, 1.523, 8.207], [8.087, 7.8, 9.887], [3.896, 8.744, 11.349], [8.967, 3.863, 10.11], [9.015, 0.796, 14.326], [1.67, 0.915, 8.431], [10.326, 1.927, 5.944], [8.086, 10.448, 8.06], [2.197, 3.943, 10.012], [0.186, 7.152, 12.07], [1.983, 7.092, 17.887], [2.669, 7.636, 15.074], [1.174, 4.669, 23.647], [1.302, 10.278, 18.372], [8.18, 6.114, 22.117], [5.242, 2.125, 17.615], [3.255, 9.454, 18.888], [10.004, 7.707, 19.466], [4.005, 3.668, 15.754], [10.142, 0.957, 18.112], [6.423, 2.279, 21.641], [9.837, 2.436, 19.491], [1.168, 2.226, 23.584], [2.709, 1.376, 18.161], [2.923, 3.522, 23.223], [1.128, 6.257, 19.999], [6.424, 3.528, 23.227], [2.72, 3.965, 18.117], [4.678, 9.92, 23.644], [1.034, 5.096, 18.187], [9.921, 7.521, 21.626], [2.825, 7.667, 19.569], [8.158, 1.099, 20.003], [4.107, 0.397, 16.265], [8.377, 10.319, 18.144], [4.648, 0.146, 18.176], [6.428, 10.248, 21.83], [8.18, 9.926, 23.641], [6.557, 2.48, 19.362], [2.928, 4.992, 21.832], [1.078, 8.899, 19.877], [6.586, 7.774, 19.473], [9.924, 10.248, 21.82], [7.717, 1.712, 17.692], [2.922, 2.271, 21.636], [10.211, 8.955, 17.715], [4.678, 0.863, 22.121], [9.928, 8.775, 23.21], [1.175, 0.86, 22.109], [9.916, 2.275, 21.63], [6.303, 9.634, 18.664], [5.863, 4.565, 11.802], [8.396, 8.873, 19.635], [8.176, 2.233, 23.593], [4.678, 6.111, 22.12], [7.958, 9.454, 13.082], [2.929, 8.774, 23.214], [6.438, 7.527, 21.635], [2.931, 7.52, 21.631], [2.93, 10.244, 21.823], [4.672, 4.672, 23.652], [4.729, 1.109, 19.983], [6.685, 6.931, 17.519], [1.177, 7.478, 23.579], [4.538, 3.557, 19.604], [0.816, 7.689, 16.315], [8.264, 5.064, 18.096], [8.187, 7.483, 23.592], [6.427, 4.999, 21.838], [9.873, 6.433, 17.806], [8.175, 0.867, 22.115], [1.177, 6.106, 22.113], [2.982, 5.555, 15.034], [4.67, 2.229, 23.597], [8.177, 3.702, 19.692], [4.683, 7.479, 23.59], [8.177, 4.677, 23.648], [9.926, 4.993, 21.827], [4.732, 6.948, 19.848], [6.433, 8.776, 23.22], [9.923, 3.523, 23.219], [1.178, 9.92, 23.634], [3.57, 9.394, 15.278], [4.088, 4.95, 13.445], [8.124, 6.343, 19.792], [8.209, 2.21, 15.75], [4.649, 7.618, 12.276], [3.331, 0.355, 13.91], [4.746, 1.928, 15.226], [2.282, 8.705, 11.548], [1.641, 5.574, 13.602], [5.222, 6.62, 14.99], [7.24, 5.858, 13.671], [1.106, 3.568, 19.807], [5.455, 6.048, 13.028], [2.76, 2.561, 19.613], [6.429, 4.293, 18.008], [9.912, 3.86, 17.932], [1.86, 9.563, 16.399], [0.552, 2.433, 11.243], [1.364, 5.437, 16.229], [6.58, 1.288, 15.133], [4.634, 8.477, 16.766], [1.237, 1.119, 20.063], [9.55, 2.036, 10.231], [7.126, 10.072, 14.71], [4.576, 3.968, 17.563]]}, "run_times": ["melt and quench of 2 cells with the learned potential PET-MAD, 64 runs (169 atoms): 2,224 to 4,476 s each on 4 vCPUs (AMD EPYC, Intel Xeon).", "r²SCAN relaxation, 128 runs (169 atoms): 119 to 1,225 s each on 16 vCPUs (AMD EPYC, Intel Xeon).", "HSE06 single point, 4 runs (169 atoms): 440 to 830 s each on 16 vCPUs (AMD EPYC, Intel Xeon)."]}